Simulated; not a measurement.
{"formula": "Tm2FeC4", "space_group": "Ibam", "property": "Bader charges", "method": {"name": "r²SCAN, with Bader's analysis of the density", "program": "our DFT code", "known_error": "In our tests on ten compounds of lanthanides with 4f in the core, our DFT code's charge on the lanthanide was 0.03 to 0.08 e higher than VASP's, and no other element's differed by more."}, "notes": ["Sites are numbered by element in the order of the structure's list, and are given only where an element's atoms differ by 0.05 e or more.", "A Bader charge is not an oxidation state: in a salt it's usually smaller, and in an alloy it also counts how the atoms share the space.", "Our own script averages the atoms' charges, and gives any maximum of the density on a bond between two like atoms of a non-metal or metalloid to those atoms.", "Electrons between the atoms, as in an electride, count as an atom's unless the density has a maximum there.", "The remaining notes are on the crystal's structure and ground state.", "Tm is calculated as trivalent, with its 4f electrons held in the core, so their moment and levels are left out. Its PAW file is pslibrary's, regenerated with an added f projector that was set by agreement with VASP."], "caution": "The crystal's structure or ground state is in some doubt; see the notes after the results.", "structure": {"cell": {"a": 7.413, "b": 9.384, "c": 4.935}, "sites": [["Tm", "8j", 0.1554, 0.3555, 0], ["Fe", "4a", 0, 0, 0.25], ["C", "8j", 0.1601, 0.6298, 0], ["C", "8j", 0.1671, 0.0781, 0]], "relaxed_in": "r²SCAN", "starting_structure": "a calculated one from the Materials Project"}, "values": {"mean_charges_e": {"Tm": 1.86, "Fe": 0.63, "C": -1.09}, "charges_of_unlike_sites_e": {"C1": -1.21, "C2": -0.96}, "mean_basin_volumes_Å3": {"Tm": 13.4, "Fe": 11.0, "C": 12.0}}, "ground_state": {"method": "r²SCAN", "program": "our DFT code", "energy_above_hull_meV_per_atom": 0, "magnetic_order_without_4f_moments": "antiferromagnetic"}, "notes_on_the_results": {"notes": ["The remaining notes are on the crystal's structure and ground state.", "DFT often gives a metal weak moments, outside its 4f shells, that the real one lacks, so this one's may not be real."]}, "run_times": {"this_property": ["Our DFT code, r²SCAN single point with Bader charges (28 atoms, 300 k-points, spin-polarised): 2.0 min on 16 vCPUs (AMD EPYC)."]}}